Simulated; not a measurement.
{"material": "amorphous Al₀.₈Ge₀.₂O₁.₆ on GaN", "family": "amorphous insulators on GaN and silicon carbide", "design": {"channel": "GaN", "host": "Al", "guest": "Ge", "share": 0.2, "nitrogen": 0}, "what": "band alignment of amorphous Al₀.₈Ge₀.₂O₁.₆ on GaN(0001)", "method": "The line-up is the mean of 10 stacks in r²SCAN, and the insulator's edges are the median of 6 vibrating cells in dielectric-dependent PBE0. All were quenched with the learned potential PET-MAD. The channel's edges are HSE06's, with spin–orbit coupling. The code is our DFT code, but for the channel's lattice and spin–orbit shift and the permittivity, which are VASP's. The interfaces are abrupt, with no interlayer. A stack has a gap if r²SCAN gives it over 0.3 eV at its one k-point. The others are averaged in, and the barriers are unsound if they are the majority. VASP is version 6.6.1, in our patched build r9 for the channel, and our patched build r10 for the permittivity. Stacks and cells of the glass are tested by their structures, with limits of our own, and those that fail are left out of the means. A stack fails if no chain of bonds leads through its insulator, if it holds a molecule of N₂, or if it partly crystallised. A cell of the glass fails for either of the last two reasons, and also counts as partly crystallised if neighbouring cations' bond-order vectors q₆ overlap by over 0.5 on average. One with a bond between two anions is also run in r²SCAN on 2×2×2 k-points, and fails unless it has a gap of at least 0.5 eV there. Any that fail several tests are counted under only one. The method's own check against measurements was made without these tests. PET-MAD gives forces in two ways, as the gradient of its energy and by a quicker direct prediction, which needn't agree with it. The glass alone was quenched with the gradient. The stacks, and the glasses in the method's own check against measurements, were quenched with the direct forces. On average, the middles of the stacks' films are 88% as dense as the glass. The optical permittivity is from r²SCAN in VASP.", "check_against_measurements": {"summary": "Barriers for holes were compared with 18 photoemission values from three groups, mostly of simple oxides on GaN. A change of insulator within one group's values was 0.63 eV off, against 1.03 eV for predicting no change, but among the metal oxides alone it was hardly better than predicting no change. Barriers for electrons failed the same check (1.6 eV off, no better than no change), and oxynitrides, the interface's own dipole and the other properties are unchecked.", "properties": {"barrier for holes": {"bar": "missed, with an error in a change of 0.63 eV, where 0.5 was allowed and predicting no change gives 1.03", "least_change_taken_as_resolved": "0.65 eV"}}, "failed": {"barrier for electrons": "an error in a change of 1.63 eV, against a bar of 0.50 and 1.60 for predicting no change"}}, "known_limit": "Against 12 measured cases on GaN and SiC, ten of this method's conduction edges were within about 0.8 eV, as often high as low. MgO's was about 3 eV too low, and that of an oxide of Al and Ti 1.5 eV too high. So a change in the barrier for electrons between insulators was no better than predicting none.", "caveats": ["By our own rule, a cell is partly crystallised if its cations' strongest Bragg peak is over half a perfect crystal's. Glassy ones have 0.15 to 0.4 of it, and some lie between.", "The hybrid's gaps of these glasses can miss those of real films by about 2 eV either way. Silica's is 9.9 eV against a measured 8.9 (Afanas'ev and Stesmans, 2000), and MgO's barriers on GaN are 2.3 eV for holes and 0.1 for electrons, against a measured 1.2 and 2.8 (Supardan and colleagues, 2019)."], "against_photoemission": "This very pair wasn't compared. In the check's Al₂O₃ on GaN, the insulator's conduction edge over the channel's valence edge is 0.13 eV above the median of 3 series of measurements (whose values span 0.8 eV), and the barrier for holes is within 0.1 eV of the median of 2 series of measurements (whose values span 0.8 eV). This design may miss by another amount.", "percent_of_stacks_with_a_gap": 100.0, "channel_gap_ev": 3.154, "values": {"electron_barrier_ev": 2.296, "hole_barrier_ev": 1.222, "insulator_gap_ev": 6.672, "density_g_cm3": 3.375, "optical_permittivity": 2.78}, "standard_errors_of_sampling": {"electron_barrier_ev": 0.165, "hole_barrier_ev": 0.115, "insulator_gap_ev": 0.192, "density_g_cm3": 0.072, "optical_permittivity": 0.045}, "tests_of_the_structures": {"stacks": {"calculated": 10, "passed": 10}, "cells_of_the_glass": {"calculated": 6, "passed": 6}}, "definitions": "The barrier for holes is the channel's valence edge less the insulator's, and that for electrons is the insulator's conduction edge less the channel's. By our own rule, the glass's valence edge passes over one filled level for every 20 anions, which in oxides usually puts it 0.2 to 0.7 eV under the highest, and with nitrogen can put it further. Its conduction edge passes over up to as many empty levels that are spread over fewer than ten atoms.", "run_times": ["r²SCAN and HSE06 on the channel's crystal in our DFT code (4 atoms): 11 s on 16 vCPUs (Intel Xeon).", "melt and quench of the insulator on the channel with PET-MAD, 10 runs (307 atoms): 769 to 2,313 s each on 16 vCPUs (AMD EPYC, Intel Xeon).", "r²SCAN relaxation of the stack in our DFT code, 10 runs (397 atoms): 311 to 1,126 s each on 16 vCPUs (AMD EPYC, Intel Xeon).", "melt, quench and vibrations of the glass with PET-MAD, on its energy's gradient, 6 runs (117 atoms): 3,536 to 3,741 s each on 4 vCPUs (AMD EPYC).", "r²SCAN relaxation of the glass in our DFT code, 6 runs (117 atoms): 115 to 601 s each on 16 vCPUs (AMD EPYC, Intel Xeon).", "levels of the glass in our DFT code, once with HSE06 and twice with dielectric-dependent PBE0, 6 runs (117 atoms): 158 to 299 s each on 16 vCPUs (AMD EPYC, Intel Xeon)."]}